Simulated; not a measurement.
{"formula": "Na2TlPuBr8", "space_group": "P2/m", "property": "magnetic ground state among collinear orders", "method": {"name": "r²SCAN+rVV10", "program": "dft", "known_error": "On compounds of Ce, Yb and the actinides in our tests, it told rightly whether a magnet has a net moment or is an antiferromagnet in 29 of 41, and gave moments to 30 of 43 that have no magnetic order."}, "notes": ["The moments are spins alone, and a site's is that within a sphere whose radius is about 0.4 of its atom's shortest bond.", "The values with spin–orbit coupling rest on a further run, with no atom moved and the spins started along c. All the others leave it out. A small change in an actinide's spin doesn't show that the coupling matters little.", "A partly filled 5f shell has several states in r²SCAN, and a calculation can end in one that is up to 0.1 eV per atom above the lowest, with another gap and another ranking of the magnetic orders.", "The moments on plutonium are the spins alone, without the orbital moment, which opposes the spin and is usually as large or larger. The real moments on plutonium, and their order, may be quite different, or they may vanish. With five 5f electrons plutonium's real moment is about 1 μB at most, and with six it is zero, so a larger spin here doesn't mean a larger real moment.", "r²SCAN puts the filled 5f levels of plutonium too high and the empty ones too low, so the real gap may be much wider than r²SCAN's, as it was by 1.5 to 2 eV in our tests of three dioxides.", "With spin–orbit coupling a gap in r²SCAN+rVV10 is usually too narrow, so it needn't be nearer the real one than the gap without."], "caution": "Some of these results are doubtful; see the notes after them.", "structure": {"cell": {"a": 6.521, "b": 8.64, "c": 6.769, "beta": 93.01}, "sites": [["Na", "2i", 0, 0.2489, 0], ["Tl", "1g", 0.5, 0, 0.5], ["Pu", "1h", 0.5, 0.5, 0.5], ["Br", "2m", 0.2596, 0, 0.1683], ["Br", "2n", 0.2443, 0.5, 0.1543], ["Br", "4o", 0.2623, 0.2441, 0.6523]], "relaxed_in": "r²SCAN+rVV10", "starting_structure": "a calculated one from the Alexandria database"}, "values": {"magnetic_order": "antiferromagnetic", "kind_of_order_is_decided_in_this_method": false, "net_moment_μB_per_formula_unit": 0.0, "site_moments_μB": {"Pu": [4.77, -4.77]}, "with_spin_orbit": {"sizes_of_spin_moments_μB": {"Pu": 4.54}}, "without_it_on_the_same_k_points": {"sizes_of_spin_moments_μB": {"Pu": 4.76}}, "list_of_orders": [{"order": "the ground state's order (spins opposed in all of the Pu–Pu pairs at 6.52 Å, none at 6.77 Å and all at 8.64 Å)", "energy_meV_per_magnetic_atom": -0.6}, {"order": "spins opposed in none of the Pu–Pu pairs at 6.52 Å, all at 6.77 Å and all at 8.64 Å", "energy_meV_per_magnetic_atom": -0.6}, {"order": "spins opposed in all of the Pu–Pu pairs at 6.52 Å, none at 6.77 Å and none at 8.64 Å", "energy_meV_per_magnetic_atom": -0.3}, {"order": "spins opposed in none of the Pu–Pu pairs at 6.52 Å, all at 6.77 Å and none at 8.64 Å", "energy_meV_per_magnetic_atom": -0.3}, {"order": "parallel spins", "energy_meV_per_magnetic_atom": 0}]}, "ground_state": {"method": "r²SCAN+rVV10", "program": "dft", "energy_above_hull_meV_per_atom": 49}, "notes_on_the_results": {"notes": ["By their coarse meshes of k-points, the list's energies can be several meV off.", "The lowest orders that were compared lie within 1 meV per magnetic atom of each other, so in this method the crystal would order only below about 10 K, if at all, unless other pairs of spins couple more strongly.", "The crystal's relaxation moved far from the starting structure.", "The magnetic order is undecided, since the lowest states are too close to rank with confidence. One of them has a net moment of 5.0 μB per formula unit, and the values are for another. Spins are opposed in all of the Pu–Pu pairs at 6.52 Å and in none at 6.77 Å. The spins form alternating (110) layers, 5.2 Å apart. With its spins parallel, the net moment is 5.00 μB per formula unit, which counts the spin outside the spheres too.", "This is the lowest state found from 12 collinear starts. The list's distances and energies, per Pu, are from rougher runs with fewer k-points, on the structure relaxed from parallel spins. With the full k-points, and relaxed only where that promised a gain, this state lies 0.7 meV per Pu below parallel spins. Relaxing this order promised next to no gain, so its structure is the one to which the parallel start relaxed. The list leaves out further states, from −0.3 up."]}}